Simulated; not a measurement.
{"formula": "TiMn5Co6", "space_group": "Immm", "property": "electric field gradients and quadrupole couplings", "method": {"name": "r²SCAN", "program": "dft", "known_error": "In our tests on 74 crystals, none a known magnet or with a U, 83 quadrupole couplings lay typically 10% from the measured ones, but small ones can be far off, and in four salts with nearly degenerate d orbitals Fe's Mössbauer splittings were mostly 1.6 to 3 times too large."}, "notes": ["The gradients are for atoms at rest. Vzz is the tensor's principal value of largest size. A coupling is the size of eQVzz/h, for the isotope's tabulated quadrupole moment Q (Stone, IAEA, INDC(NDS)-0833, 2021). A site's number counts its element's sites in the structure's order.", "The gradients are those of the magnetic state, whose order, uneven filling of the orbitals or slight distortion can give a site a gradient or an asymmetry that the structure's symmetry forbids. Where it makes a site's atoms differ, the largest is given. An NQR line leaves out the hyperfine field of that order, which would split it.", "The remaining notes are on the crystal's structure and ground state.", "r²SCAN puts the magnetic metals Cr, Fe and Co too low in energy beside many of their compounds, so one that has been made can seem unstable, most of all where that element is among its competing phases.", "r²SCAN can give a metal moments that are too large, or that the real one lacks, and can choose the wrong order.", "r²SCAN's large moments on Mn made several metals' volumes over 5% too large in our tests."], "caution": "Some of these results are doubtful; see the notes after them.", "structure": {"cell": {"a": 4.054, "b": 5.736, "c": 12.165}, "sites": [["Ti", "2a", 0, 0, 0], ["Mn", "2d", 0.5, 0, 0.5], ["Mn", "4i", 0, 0, 0.3336], ["Mn", "4j", 0.5, 0, 0.1676], ["Co", "4h", 0, 0.2489, 0.5], ["Co", "8l", 0, 0.2507, 0.1673]], "relaxed_in": "r²SCAN", "starting_structure": "a calculated one from the Alexandria database"}, "values": {"sites": {"Ti": {"Vzz_1e21_V_per_m2": 0.14, "asymmetry": 0.07, "isotope": "49Ti", "quadrupole_coupling_size_MHz": 0.822, "highest_NQR_line_MHz": 0.176}, "Mn1": {"Vzz_1e21_V_per_m2": 0.89, "asymmetry": 0.58, "isotope": "55Mn", "quadrupole_coupling_size_MHz": 7.14, "highest_NQR_line_MHz": 2.03}, "Mn2": {"Vzz_1e21_V_per_m2": -0.22, "asymmetry": 0.86, "isotope": "55Mn", "quadrupole_coupling_size_MHz": 1.73, "highest_NQR_line_MHz": 0.468}, "Mn3": {"Vzz_1e21_V_per_m2": -0.23, "asymmetry": 0.3, "isotope": "55Mn", "quadrupole_coupling_size_MHz": 1.85, "highest_NQR_line_MHz": 0.544}, "Co1": {"Vzz_1e21_V_per_m2": -0.85, "asymmetry": 0.21, "Vzz_axis": "along c", "isotope": "59Co", "quadrupole_coupling_size_MHz": 8.64, "highest_NQR_line_MHz": 1.84}, "Co2": {"Vzz_1e21_V_per_m2": 0.77, "asymmetry": 0.07, "Vzz_axis": "along its bonds to Mn and Ti", "isotope": "59Co", "quadrupole_coupling_size_MHz": 7.81, "highest_NQR_line_MHz": 1.67}}}, "ground_state": {"method": "r²SCAN", "program": "dft", "energy_above_hull_meV_per_atom": 32, "magnetic_order": "ferrimagnetic"}, "notes_on_the_results": {"notes": ["By Löwdin's projections, Co1's d orbitals hold 7.87 electrons, and dxy + dx²−y² − (dxz + dyz)/2 − dz² is +0.01, with z along the axis of Vzz; Co2's d orbitals hold 7.87 electrons, and dxy + dx²−y² − (dxz + dyz)/2 − dz² is −0.01, with z along the axis of Vzz. These counts move charge from anions to cations, so they compare only between sites with like neighbours, and to about 0.03 electron. A positive imbalance makes Vzz more positive, but uneven p orbitals, which aren't counted, often outweigh it.", "At Ti, Mn1, Mn2 and Mn3, a coarser mesh of k-points may change the gradient by up to a quarter, or by 0.04 × 10²¹ V/m² where it is small.", "Where the asymmetry is near 1, Vzz's sign and axis say little."]}, "run_times": {"this_property": ["r²SCAN single point with electric field gradients, 2 runs (12 atoms, spin-polarised): 46 s (1,296 k-points) and 59 s (576 k-points) on 16 vCPUs.", "r²SCAN single point (12 atoms, 576 k-points, spin-polarised): 57 s on 16 vCPUs (Intel Xeon).", "Together these used 43 vCPU-minutes."]}}